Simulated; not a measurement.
{"layers_of": "OH", "formula": "HO", "series": "Only the coverage changes.", "face": "ZrSi₂(021)", "about": "Part of a network of reactions for the thermal atomic layer deposition of ZrSi2 on itself. The slab was cut from the crystal at rev-vdW-DF2's lattice (a = 3.698, b = 14.789, c = 3.674 Å), and is 8.9 Å thick, with its lowest 56% of atoms held and Si outermost. In rev-vdW-DF2 it had the lowest surface energy, by only 2.8%, of 36 endings of 9 low-index faces that aren't polar, each in its smallest cell, at chemical potentials midway between those of the film's equilibria with its two neighbouring solids. In rev-vdW-DF2's tests of this slab with Cl, CO and an adatom, a finer k-mesh than the energies' moved an energy of adsorption by up to 0.02 eV (1.3%), a wider cell (where the site was the same) by 0.03 eV (2.3%), and more held layers by 0.10 eV (7.1%), where the percentages are of those energies' mean size. By rev-vdW-DF2's static energies this ending would take up more Si even at the film's Si-poor limit, so a lone fragment here binds to a face that would probably be partly covered.", "method": "Plane-wave PAW DFT in our DFT code. rev-vdW-DF2 made the structures and vibrations, from starts that learned potentials proposed, and r²SCAN+rVV10, optB88-vdW and RPBE are single points on those structures. optB88-vdW is close kin to rev-vdW-DF2, so their agreement shows little. RPBE has no dispersion, so it binds large fragments too weakly, to the slab and to each other. A star marks what is adsorbed. Energies are electronic, with no zero-point energy unless they say so. PET-MAD ran with D3 dispersion. The slab is Zr18Si36, with its lowest 30 atoms held, in a cell of 0.92 nm² by 25 Å, with a dipole correction. Its k-mesh is 2×2 shifted for structures and 3×3 for energies, which are extrapolated from a Gaussian smearing of 0.2 eV. Each energy had a search for lower electronic states. rev-vdW-DF2's also tested for a magnet, and the other methods have spin only where it found one. Each layer is the lowest that was found with every copy whole and touching the slab, and with no atom of the slab over about 1.8 Å from its site. It has to repeat with the cell, so an order that doesn't fit is missed. Copies may not come within bonding distance, of about 1.25 single bonds, except by metal, Si or B atoms, or as bare P. Nothing here tests a layer against breaking up, or against a compound of the film.", "known_errors": ["Against 9 binding energies of H, O and small molecules on Ru, Rh and Ir, derived from measurements, the mean absolute error was 0.33 eV (29% of the mean size) in rev-vdW-DF2, 0.49 (43%) in r²SCAN+rVV10, 0.33 (29%) in optB88-vdW and 0.29 (25%) in RPBE. In rev-vdW-DF2, all of them were too strong. RPBE's error is mostly that of NH₃ and two alkanes, which it binds too weakly or not at all. In rev-vdW-DF2, 7 differences between them of over 0.2 eV (0.61 on average) were 25% off, and 100% had the right sign. So rev-vdW-DF2 missed our pass mark (0.2 eV and 25%, with differences under 50% off and 85% right in sign). Trends between faces are barely tested. No measured case had a halogen, a precursor or a large ligand, or was on Mo or a compound.", "Against the 7 densest layers seen in vacuum on Ru and Rh, the mean absolute error was 0.10 of a layer (17% of the mean size) in rev-vdW-DF2, 0.14 (23%) in r²SCAN+rVV10, 0.10 (17%) in optB88-vdW and 0.08 (14%) in RPBE. Ours end where one more molecule binds by under 30 kT, partly at assumed temperatures, and Cl's and Br's were 56% and 31% too dense in rev-vdW-DF2, though slow sticking may limit the measured ones. Against 2 measured falls of binding with coverage on Ru, the mean absolute error was 0.18 eV (41% of the mean size) in rev-vdW-DF2, 0.15 (34%) in r²SCAN+rVV10, 0.18 (40%) in optB88-vdW and 0.07 (16%) in RPBE. So rev-vdW-DF2 met our pass mark (20% in the layers, and 0.2 eV and 50% in the falls). No measured case was of a large ligand, or on Mo or a compound.", "For 42 random fragments and faces, a search twice as long from another seed differed by 0.010 eV a copy on average over 216 counts (4% of their mean change with coverage), and 0.24 at worst, where no atom of the slab had moved by over 0.8 Å. Where one had, it was 0.037 eV a copy on average over 69 counts (11% of their mean change with coverage), and 0.23 at worst.", "In 54 random cases with no spin in the narrower cells, VASP's r²SCAN+rVV10 gave the changes in a copy's mean energy with coverage within 0.011 eV of this program's on average (2.4% of their mean size), and 0.05 eV at worst."], "search": "At each count the learned potential PET-MAD began 64 to 96 relaxations, of ordered and random arrangements and of changes to the lowest. Another learned potential also ranked the lowest, with short anneals. DFT relaxed up to 4 of each count, and a lower one may exist.", "reaction": "H2O(g) → OH* + 0.5 H2(g)", "how_to_read": "A further copy's energy is the mean for those added since the row before. Structures have z from the clean slab's highest atom. Distances between copies leave out H. Only the last listed copy vibrates, with everything else still, and it needn't be a typical one.", "clean_face_in_rev-vdW-DF2": {"sides_Å": [[9.95, 0.0], [-3.76, 9.21]], "repeats_of_its_smallest_cell": 3, "work_function_eV": 4.95, "highest_atoms_Å": "Si 7.22 1.83 -2.34; Si -0.66 4.90 -2.34; Si 1.40 7.97 -2.34; Si 4.32 6.01 -1.93; Si -3.57 9.08 -1.93; Si 2.26 2.94 -1.93; Zr 6.62 4.46 -1.29; Zr -1.27 7.53 -1.29; Zr 4.56 1.40 -1.29; Zr -0.40 2.49 -1.06; Zr 1.67 5.56 -1.06; Zr 3.73 8.63 -1.06; Si 3.88 4.08 -0.41; Si 5.93 7.15 -0.41; Si 1.81 1.01 -0.41; Si 7.02 1.96 0.00; Si -0.86 5.03 0.00; Si 1.20 8.10 0.00"}, "layers": [{"copies": 1, "per_nm²": 1.1, "each_further_copy_eV": {"rev-vdW-DF2": -1.46, "r²SCAN+rVV10": -1.59, "optB88-vdW": -1.5, "RPBE": -1.03, "range": "0.56 eV, 40% of their mean size (0.13 eV without RPBE)", "signs": "agree"}, "in_rev-vdW-DF2": {"copies_by_their_bonds": {"O to 1 Si and 1 Zr": 1}, "bonds_to_the_slab_Å": {"O–Si": "1.77", "O–Zr": "2.31"}, "mean_bader_charge_e": -0.8, "work_function_eV": 4.62, "largest_move_of_a_slab_atom_Å": 0.25, "the_last_copy's_wavenumbers_cm-1": "161 263 454 525 828 3600", "structure_Å": "O 5.06 7.77 0.67; H 5.51 8.40 1.26"}}, {"copies": 4, "per_nm²": 4.4, "each_further_copy_eV": {"rev-vdW-DF2": -1.2, "r²SCAN+rVV10": -1.29, "optB88-vdW": -1.25, "RPBE": -0.75, "range": "0.54 eV, 48% of their mean size (0.09 eV without RPBE)", "signs": "agree"}, "mean_of_all_copies_eV": {"rev-vdW-DF2": -1.26, "r²SCAN+rVV10": -1.36, "optB88-vdW": -1.31, "RPBE": -0.82}, "in_rev-vdW-DF2": {"copies_by_their_bonds": {"O to 1 Si and 1 Zr": 4}, "bonds_to_the_slab_Å": {"O–Si": "1.77 to 1.79", "O–Zr": "2.31 to 2.42"}, "to_the_nearest_other_copy_Å": "2.62 to 3.20", "mean_bader_charge_e": -0.81, "work_function_eV": 3.82, "largest_move_of_a_slab_atom_Å": 0.32, "the_last_copy's_wavenumbers_cm-1": "160 251 468 513 818 3633", "structure_Å": "O -1.92 8.69 0.70; H -1.21 8.62 1.37; O 5.12 7.69 0.67; H 5.65 8.30 1.22; O 1.04 1.98 0.73; H 1.50 2.79 1.03; O 2.92 4.57 0.69; H 3.33 5.17 1.33"}}, {"copies": 6, "per_nm²": 6.6, "each_further_copy_eV": {"rev-vdW-DF2": -0.99, "r²SCAN+rVV10": -1.06, "optB88-vdW": -1.09, "RPBE": -0.65, "range": "0.44 eV, 46% of their mean size (0.10 eV without RPBE)", "signs": "agree"}, "mean_of_all_copies_eV": {"rev-vdW-DF2": -1.17, "r²SCAN+rVV10": -1.26, "optB88-vdW": -1.24, "RPBE": -0.76}, "in_rev-vdW-DF2": {"copies_by_their_bonds": {"O to 1 Si and 1 Zr": 2, "O to 1 Si": 2, "O to 1 Si and 2 Zr": 2}, "bonds_to_the_slab_Å": {"O–Si": "1.68 to 1.82", "O–Zr": "2.38 to 2.44"}, "to_the_nearest_other_copy_Å": "2.48 to 2.91", "mean_bader_charge_e": -0.81, "work_function_eV": 3.79, "largest_move_of_a_slab_atom_Å": 0.62, "the_last_copy_is_bonded": "O to 1 Si and 2 Zr", "the_last_copy's_wavenumbers_cm-1": "222 347 458 630 862 3581", "structure_Å": "O 1.00 1.64 0.72; H 1.48 2.38 1.13; O 5.13 7.66 0.70; H 4.76 6.90 1.19; O 6.51 2.37 2.02; H 5.73 2.86 2.32; O 0.61 8.45 2.00; H -0.21 8.86 2.32; O 8.08 1.20 0.44; H 8.42 1.02 1.34; O 2.27 7.40 0.48; H 2.43 7.21 1.43"}}, {"copies": 8, "per_nm²": 8.7, "mean_of_all_copies_eV": {"rev-vdW-DF2": -1.19, "r²SCAN+rVV10": -1.28, "optB88-vdW": -1.26, "RPBE": -0.77}, "in_rev-vdW-DF2": {"copies_by_their_bonds": {"O to 1 Si and 1 Zr": 5, "O to 1 Si": 2, "O to 1 Si and 2 Zr": 1}, "bonds_to_the_slab_Å": {"O–Si": "1.69 to 1.85", "O–Zr": "2.33 to 2.49"}, "to_the_nearest_other_copy_Å": "2.60 to 3.29", "mean_bader_charge_e": -0.82, "work_function_eV": 3.55, "largest_move_of_a_slab_atom_Å": 1.11, "the_last_copy_is_bonded": "O to 1 Si and 1 Zr", "the_last_copy's_wavenumbers_cm-1": "248 354 567 679 953 3373", "structure_Å": "O 0.72 8.51 1.72; H 0.96 7.85 2.40; O 7.15 2.98 2.38; H 7.63 3.81 2.54; O -1.86 8.62 0.72; H -1.07 8.58 1.33; O 1.01 1.89 0.74; H 1.48 2.70 1.04; O 8.01 1.38 0.51; H 8.45 1.21 1.37; O 5.22 7.70 0.69; H 5.87 8.22 1.20; O 2.96 4.54 0.69; H 3.41 5.11 1.34; O 5.33 1.81 0.92; H 5.23 1.06 1.55"}}, {"copies": 10, "per_nm²": 10.9, "mean_of_all_copies_eV": {"rev-vdW-DF2": -1.17, "r²SCAN+rVV10": -1.26, "optB88-vdW": -1.25, "RPBE": -0.75}, "in_rev-vdW-DF2": {"copies_by_their_bonds": {"O to 1 Si and 1 Zr": 5, "O to 1 Si": 3, "O to 1 Si and 2 Zr": 2}, "bonds_to_the_slab_Å": {"O–Si": "1.67 to 1.85", "O–Zr": "2.32 to 2.56"}, "to_the_nearest_other_copy_Å": "2.52 to 3.03", "mean_bader_charge_e": -0.82, "work_function_eV": 3.17, "largest_move_of_a_slab_atom_Å": 1.06, "the_last_copy_is_bonded": "O to 1 Si and 1 Zr", "the_last_copy's_wavenumbers_cm-1": "249 390 565 838 1022 3126", "structure_Å": "O 3.04 4.59 0.72; H 3.52 5.28 1.22; O 0.86 8.35 1.75; H 1.48 7.93 2.37; O -1.29 6.83 0.89; H -0.61 7.22 1.49; O 5.16 7.67 0.73; H 5.74 8.23 1.28; O 7.96 1.32 0.55; H 8.32 1.07 1.43; O 6.95 2.63 2.47; H 6.14 2.73 2.99; O 0.14 4.46 0.48; H 0.58 4.31 1.35; O 8.46 4.82 2.44; H 7.94 4.02 2.69; O 0.97 1.50 0.72; H 1.50 2.08 1.31; O 5.16 1.67 0.91; H 5.08 0.84 1.45"}}, {"copies": 12, "per_nm²": 13.1, "mean_of_all_copies_eV": {"rev-vdW-DF2": -1.2, "r²SCAN+rVV10": -1.29, "optB88-vdW": -1.28, "RPBE": -0.75}, "in_rev-vdW-DF2": {"copies_by_their_bonds": {"O to 1 Si": 5, "O to 1 Si and 1 Zr": 3, "O to 1 Si and 2 Zr": 3, "O to 1 Zr": 1}, "bonds_to_the_slab_Å": {"O–Si": "1.67 to 1.84", "O–Zr": "2.15 to 2.61"}, "to_the_nearest_other_copy_Å": "2.47 to 2.97", "mean_bader_charge_e": -0.8, "work_function_eV": 3.56, "largest_move_of_a_slab_atom_Å": 1.42, "the_last_copy_is_bonded": "O to 1 Si", "the_last_copy's_wavenumbers_cm-1": "142 321 544 707 1076 3303", "structure_Å": "O 1.66 5.01 1.15; H 2.51 4.63 1.50; O 6.37 2.85 1.95; H 6.13 2.02 2.46; O 7.82 5.42 2.09; H 7.25 4.73 2.48; O 5.18 7.66 0.71; H 4.85 6.92 1.26; O 8.00 1.28 0.48; H 8.36 1.14 1.38; O 2.21 7.68 0.61; H 2.41 7.10 1.38; O -0.43 3.71 0.87; H 0.50 4.18 1.14; O 0.97 1.35 0.74; H 1.36 2.03 1.31; O -0.05 8.28 1.86; H -0.94 8.64 1.72; O -0.46 6.27 0.31; H -0.27 6.85 1.11; O 5.81 0.34 2.44; H 5.40 -0.08 3.22; O 4.17 4.43 1.23; H 4.88 3.90 1.68"}}, {"copies": 14, "per_nm²": 15.3, "mean_of_all_copies_eV": {"rev-vdW-DF2": -1.12, "r²SCAN+rVV10": -1.22, "optB88-vdW": -1.21, "RPBE": -0.66}, "in_rev-vdW-DF2": {"copies_by_their_bonds": {"O to 1 Si and 1 Zr": 6, "O to 1 Si": 6, "O to 1 Si and 2 Zr": 2}, "bonds_to_the_slab_Å": {"O–Si": "1.70 to 1.83", "O–Zr": "2.22 to 2.52"}, "to_the_nearest_other_copy_Å": "2.46 to 2.83", "mean_bader_charge_e": -0.81, "work_function_eV": 3.15, "largest_move_of_a_slab_atom_Å": 1.65, "the_last_copy_is_bonded": "O to 1 Si", "the_last_copy's_wavenumbers_cm-1": "241 272 610 730 1113 3286", "structure_Å": "O 1.01 1.54 0.64; H 1.48 2.24 1.14; O 0.12 6.13 0.36; H 0.19 6.85 1.10; O 10.91 4.21 2.03; H 10.70 4.51 2.94; O 8.16 1.22 0.42; H 8.53 1.03 1.30; O 2.94 5.33 0.63; H 2.37 4.89 1.33; O 6.85 2.81 2.00; H 6.28 2.19 2.53; O 3.79 2.91 0.80; H 4.06 2.49 1.65; O -2.34 7.37 0.76; H -2.13 6.53 1.25; O 2.49 8.31 1.04; H 2.50 7.39 1.39; O 4.87 5.01 2.13; H 5.72 4.65 2.43; O 0.07 8.10 1.90; H -0.89 8.23 1.76; O 5.02 7.69 0.71; H 4.74 7.07 1.42; O 4.97 1.05 2.57; H 4.64 0.58 3.36; O 8.42 5.02 1.99; H 7.79 4.28 2.17"}}, {"copies": 15, "per_nm²": 16.4, "mean_of_all_copies_eV": {"rev-vdW-DF2": -1.02, "r²SCAN+rVV10": -1.11, "optB88-vdW": -1.12, "RPBE": -0.55}, "in_rev-vdW-DF2": {"copies_by_their_bonds": {"O to 1 Si": 7, "O to 1 Si and 1 Zr": 5, "O to 1 Si and 2 Zr": 3}, "bonds_to_the_slab_Å": {"O–Si": "1.70 to 1.85", "O–Zr": "2.27 to 2.50"}, "to_the_nearest_other_copy_Å": "2.40 to 2.63", "mean_bader_charge_e": -0.81, "work_function_eV": 3.46, "largest_move_of_a_slab_atom_Å": 1.66, "the_last_copy_is_bonded": "O to 1 Si", "the_last_copy's_wavenumbers_cm-1": "258 309 597 728 1011 3378", "structure_Å": "O 6.39 1.02 0.42; H 5.95 0.66 1.25; O 6.03 2.75 2.18; H 5.76 3.67 2.41; O 2.19 7.41 0.34; H 2.49 7.20 1.25; O 0.84 8.80 1.86; H 0.00 9.17 2.21; O 3.78 2.36 0.62; H 4.43 2.40 1.38; O 1.88 -0.07 2.15; H 1.48 0.69 2.63; O 4.82 7.79 0.79; H 4.96 8.42 1.53; O -1.43 2.17 1.08; H -1.06 2.82 1.72; O 0.31 4.42 0.46; H 1.01 4.24 1.13; O 0.26 6.17 2.31; H 0.46 7.13 2.42; O 1.22 1.71 0.53; H 2.10 2.18 0.67; O 8.22 4.66 1.96; H 7.71 5.20 2.61; O 2.87 4.74 0.59; H 3.44 5.14 1.34; O 4.72 5.43 2.13; H 4.71 5.88 3.00; O -3.30 6.84 2.43; H -2.69 7.61 2.37"}}, {"copies": 16, "per_nm²": 17.5, "mean_of_all_copies_eV": {"rev-vdW-DF2": -1.01, "r²SCAN+rVV10": -1.1, "optB88-vdW": -1.1, "RPBE": -0.51}, "in_rev-vdW-DF2": {"copies_by_their_bonds": {"O to 1 Si and 1 Zr": 7, "O to 1 Si": 7, "O to 1 Si and 2 Zr": 2}, "bonds_to_the_slab_Å": {"O–Si": "1.69 to 1.79", "O–Zr": "2.22 to 2.49"}, "to_the_nearest_other_copy_Å": "2.46 to 2.60", "mean_bader_charge_e": -0.81, "work_function_eV": 3.49, "largest_move_of_a_slab_atom_Å": 1.78, "the_last_copy_is_bonded": "O to 1 Si and 1 Zr", "the_last_copy's_wavenumbers_cm-1": "228 369 587 902 991 3071", "structure_Å": "O 7.97 1.35 0.47; H 8.30 1.05 1.34; O -1.54 8.63 0.76; H -2.17 8.22 1.41; O 5.25 8.03 0.49; H 5.78 8.81 0.74; O 6.98 6.78 1.82; H 6.30 6.35 2.40; O 5.26 4.94 2.44; H 4.60 4.68 3.11; O 3.31 5.85 0.86; H 2.63 5.55 1.51; O 2.66 8.32 0.76; H 3.02 7.43 1.06; O 1.27 4.44 0.92; H 2.06 3.81 1.13; O 5.45 1.84 0.87; H 5.36 1.25 1.67; O 3.48 3.46 1.44; H 3.80 2.56 1.25; O -0.73 5.48 2.00; H -1.67 5.84 1.97; O 0.75 8.92 2.18; H -0.19 9.05 2.39; O 10.07 2.98 2.66; H 9.27 2.71 3.14; O 0.44 6.92 0.32; H -0.01 6.41 1.13; O 7.27 2.97 2.35; H 6.69 3.68 2.70; O 0.70 1.44 0.62; H 0.75 1.85 1.54"}}, {"copies": 18, "per_nm²": 19.7, "mean_of_all_copies_eV": {"rev-vdW-DF2": -0.93, "r²SCAN+rVV10": -1.03, "optB88-vdW": -1.03, "RPBE": -0.44}, "in_rev-vdW-DF2": {"copies_by_their_bonds": {"O to 1 Si": 8, "O to 1 Si and 1 Zr": 6, "O to 1 Si and 2 Zr": 3, "O to 2 Si": 1}, "bonds_to_the_slab_Å": {"O–Si": "1.67 to 1.92", "O–Zr": "2.20 to 2.69"}, "to_the_nearest_other_copy_Å": "2.39 to 2.55", "mean_bader_charge_e": -0.81, "work_function_eV": 3.71, "largest_move_of_a_slab_atom_Å": 1.75, "the_last_copy_is_bonded": "O to 1 Si and 2 Zr", "the_last_copy's_wavenumbers_cm-1": "219 383 515 781 996 3479", "structure_Å": "O 2.78 8.04 0.95; H 3.48 8.29 1.60; O 0.73 1.27 0.58; H 0.48 1.57 1.49; O 6.72 6.71 2.70; H 6.02 6.35 3.26; O -2.17 7.78 0.81; H -1.55 7.59 1.55; O 4.58 6.07 1.69; H 3.75 6.58 1.50; O -1.03 5.37 2.21; H -1.86 5.75 2.61; O -1.25 10.01 2.28; H -0.89 9.23 2.73; O 5.86 0.38 2.85; H 6.17 1.31 2.99; O 2.72 4.90 0.63; H 2.12 4.50 1.29; O 9.00 2.65 2.26; H 8.96 3.21 3.06; O 0.44 7.92 2.08; H 0.85 7.54 2.88; O 3.16 2.31 0.43; H 2.61 2.89 -0.18; O 0.06 6.43 0.16; H 0.30 6.95 1.03; O 6.61 2.86 2.73; H 5.67 3.24 2.70; O 0.22 3.96 0.49; H 0.06 3.44 1.35; O 4.20 3.70 2.41; H 3.76 2.83 2.31; O 5.35 8.21 0.72; H 6.02 8.92 0.56; O 7.88 1.29 0.64; H 8.39 0.82 1.34"}}], "denser_layers": "With 19 copies PET-MAD's relaxations left no such layer: two copies came within bonding distance (18 starts); one of the slab's atoms left its site (12 starts); a copy broke up (2 starts). DFT didn't try that count. So the last row is where the search ended, and a real layer may saturate before or after it.", "unevenness": "In rev-vdW-DF2 these counts lie above patches of a thinner and a denser layer: 6 (0.35 eV a cell), 10 (0.33 eV a cell), 15 (0.60 eV a cell). Either the copies gather into islands, or the denser layer rebuilds the face, or the cell or the search missed a lower arrangement.", "lower_structures": ["In rev-vdW-DF2, with 12 in the cell, a start in which two copies came within bonding distance ended 0.15 eV a cell lower, so that layer is at best metastable.", "In rev-vdW-DF2, with 15 in the cell, a start in which two copies came within bonding distance ended 0.40 eV a cell lower, so that layer is at best metastable.", "In rev-vdW-DF2, with 16 in the cell, a start in which two copies came within bonding distance ended 0.12 eV a cell lower, so that layer is at best metastable."], "whether_the_methods_agree_on_further_copies": {"margin_eV": 0.05, "on_each_member's_sign": {"agree": 3, "disagree": 0}, "on_each_pair's_order": {"agree": 3, "disagree": 0}}, "doubts": ["Some of these results are doubtful; see the notes after them."], "notes_on_the_results": {"doubts": ["With 8, 10, 12, 14, 15, 16, 18 in the cell, atoms of the slab move by up to 1.8 Å, which the listed structures don't show. So those energies include a lifting of atoms or a rebuilding of the face, which wasn't searched for itself. They can lie several eV a cell above the lowest, so no further copy's energy is listed between such a row and the next."]}, "run_times": ["a search for a fragment's layers with the learned potential PET-MAD (96 atoms): 3,685 s on 16 vCPUs (AMD EPYC).", "anneals by molecular dynamics, and relaxations with a learned potential, and not DFT, 10 runs (56 to 90 atoms): 73 to 132 s each on one shared H100.", "relaxations with a learned potential, and not DFT, 10 runs (56 to 90 atoms): 1 to 4 s each on one shared H100.", "rev-vdW-DF2 relaxation of a slab in our DFT code, 38 runs (54 to 90 atoms): 18 to 559 s each on 16 vCPUs (AMD EPYC, Intel Xeon).", "rev-vdW-DF2 single point on a slab in our DFT code, with a search for lower electronic states, 12 runs (54 to 90 atoms): 11 to 350 s each on 16 vCPUs (AMD EPYC, Intel Xeon).", "r²SCAN+rVV10 single point on a slab in our DFT code, with a search for lower electronic states, 11 runs (54 to 90 atoms): 51 to 326 s each on 16 vCPUs (AMD EPYC, Intel Xeon).", "optB88-vdW single point on a slab in our DFT code, with a search for lower electronic states, 11 runs (54 to 90 atoms): 20 to 110 s each on 16 vCPUs (AMD EPYC, Intel Xeon).", "RPBE single point on a slab in our DFT code, with a search for lower electronic states, 11 runs (54 to 90 atoms): 13 to 73 s each on 16 vCPUs (AMD EPYC, Intel Xeon).", "rev-vdW-DF2 force constants of an adsorbate by finite differences in our DFT code, 10 runs (56 to 90 atoms): 71 to 233 s each on 16 vCPUs (AMD EPYC, Intel Xeon)."]}